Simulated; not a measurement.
{"title": "A matched pair for the selective deposition of HfO₂: Hf(NEtMe)₄, with no inhibitor, on Cu(111) and on bare HfO₂", "precursor": "Hf(NEtMe)₄ [tetrakis(ethylmethylamido)hafnium]", "series": ["Selective deposition: each precursor, with no inhibitor, on two surfaces. The first is bare Cu(111), and the second is bare amorphous HfO₂", "Selective deposition: Hf(NEtMe)₄ [tetrakis(ethylmethylamido)hafnium], with no inhibitor, on two surfaces. The first is bare Cu(111), and the second is each member in turn"], "method": "Plane-wave PAW DFT, on periodic slabs. Learned potentials quenched any glass and proposed the poses and paths, and r²SCAN+rVV10 refined the lowest, so it gives the structures, bond lengths and charges. The other functionals' energies are single points on those structures, with hybrids only where the slab has a gap. A lower pose or path may exist, and only a few sorts of first reaction were searched.", "known_errors": "Such calculations failed our test of whether they predict a measured selectivity. A kinetic rule, which we fixed beforehand, turned their energies into a call of growth on one surface, on the other, or with no selectivity. It was right for 22 of 50 published cases (44%), where always saying “no selectivity” is right for 25. Of the 25 selective cases it got 6 and had 3 backwards, and it called 9 of the other 25 selective. Where all the functionals agreed it was right for 19 of 38. On 24 further cases it got 11, as does that same guess. This tests the slabs, the energies and that rule together, and says nothing of any one energy's accuracy. The simpler comparisons of rates that are given here weren't tested themselves, and neither they nor the methods' agreement should be read as a forecast of whether or where a film grows. Each surface is one small, ideal patch, which is taken to stay as it is. A rate is that of the most reactive site that was found, however scarce, so a face with few such sites can seem as reactive as one with many. Steps, grain boundaries, dirt, later reactions, the precursor's decomposition in the gas and the growth of nuclei are left out, so a ratio of first steps' rates isn't a film's selectivity. This method's transition states missed our check against measurements: r²SCAN+rVV10 put 18 of 19, mostly of small molecules on silicon and metals, lower against the gas than experiments do, and was off by 0.38 eV on average (76% of their mean size, or 3.7 decades in a rate at 250 °C), and rev-vdW-DF2 by 0.30 eV (59%). A second check judged r²SCAN+rVV10's mean errors by pass marks that we fixed beforehand. Its measurements are mostly of small molecules, and its desorptions mostly of weakly bound ones, near 200 K. The 55 free-energy barriers to desorption from metals were 22% off, mostly too high, which passes, but is no better than guessing one value for all (rev-vdW-DF2 was 30% off, mostly too low, and misses). Without Au and Ag r²SCAN+rVV10's error is 32%, which would miss. The 31 on bare oxides and graphite were 18% off, which passes (rev-vdW-DF2 was 29% off, and misses). The 20 prefactors of desorption were 1.5 decades off, mostly too high, which only just passes, but is no better than guessing one value for all. The 16 free-energy barriers to a first reaction on metals were 26% off, mostly too low, which misses (rev-vdW-DF2 was 26% off, mostly too low, and misses). The 14 free-energy barriers to a layer's decomposition on metals were 51% off, mostly too high, which misses, and is no better than guessing one value for all (rev-vdW-DF2 was 50% off, and misses). The worst was four times too high, in a perfect layer that left its fragments no free site, and 3 more layers gave no value. The 10 chances that a precursor reacts at a collision were 4.2 decades off, too high in 8, which misses, and is no better than guessing one value for all (rev-vdW-DF2 was 4.0 decades off, too high in 8, and misses). About half of those references are our estimates from the dose that saturates a face, whereas the calculation is for its best site. The 12 chances that H₂ or CH₄ reacts at a collision with a metal were 1.6 decades off, too high in 12, which passes (rev-vdW-DF2 was 1.0 decades off, too high in 10, and passes). The 43 full layers' densities were 27% off, which misses. On metals the outcome was right for 42 of 43 molecules that react on heating, and 18 of 27 that leave whole, which misses. Another 5 of its slowest cases hadn't ended. No rate was checked for a precursor of Mo, Ru or Hf, on a native oxide, or for any precursor on a layer.", "definitions": "Energies are electronic ones, in eV, with no zero-point term. A binding energy, a top and a reaction energy count from the surface and the molecule apart, and are negative where they lie lower. A reaction's top is its highest saddle, or what stands in for one, and its products may lie higher still. Its barrier is that top above the whole molecule's bound state, as it's given. No barrier was searched between that state and the gas or a path's start, so the desorption barrier is taken as the binding's size. A reaction's values are those of the site where its path was followed, and its product may lie lower at another. A table of the fastest reaction's rates takes each method's own fastest at each temperature. A star marks what is bound to the surface, and ·H a molecule or ligand that has taken up a hydrogen.", "rates": {"about": "Rates are by transition-state theory, from each named method's energies on r²SCAN+rVV10's structures, with a value for each temperature. The spread is the range of the methods' logarithms. rev-vdW-DF2 and optB88-vdW are close kin, so their agreement shows little. Gases are ideal, with their translation, rigid rotation, symmetry number and spin. Calculated vibrations are r²SCAN+rVV10's harmonic ones, of the whole molecule and of the surface's light atoms that it engages. A small imaginary one counts as real, and any under 50 cm⁻¹ is raised to that. Estimated vibrations come from a rule of ours, which turns a gas's rigid motions into soft vibrations and is fitted to calculated ones, so their prefactors are only typical ones. On 919 calculated states, most of them outside that fit, it misses the free energy's thermal part by 12% on average (about 13-fold in a rate at 280 °C), and by far more with bulky ligands, so it's shifted to match a like calculated state where there is one. Every site is taken to cover 0.2 nm², to match the calculated one, to ignore its neighbours and to trap each molecule that strikes it while it's empty. Desorption follows from that by detailed balance. “At once” marks a constant over kT/h, about 10¹³ s⁻¹, where this theory fails and no spread is given. A reaction's rate is how fast an unreacted site is converted for good, if that were its only reaction. A product can fall back until its by-product leaves, or until a further step uses it up, which is assumed to take a second. Only the time that a site spends unreacted is counted, so a rate can exceed that step's. An H atom that splits off an arriving molecule on a metal is assumed not to return. The rate includes the wait for a molecule, so it can't exceed the collisions, and methods that all reach that limit may still differ on the barrier. Tunnelling, other conformers and a weakly bound molecule's free gliding are left out, so the spread isn't the whole error. These are single steps on an ideal face, and not rates of growth.", "celsius": [150, 250, 350], "pressures_Pa": {"precursor": 10}}, "surfaces": {"Cu(111)": {"is": "bare Cu(111)", "work_function_eV": {"r²SCAN+rVV10": 4.94}}, "bare HfO₂": {"is": "bare amorphous HfO₂", "note": "This is one patch of 1.2 nm² of one glass, whose sites differ from each other and from other patches'.", "slab's_band_edges_from_the_vacuum_eV": {"r²SCAN+rVV10": {"highest_filled": -7.09, "lowest_empty": -2.8}, "HSE06-D3(BJ)": {"highest_filled": -7.79, "lowest_empty": -2.43}}}}, "precursor_on_the_clean_surfaces": {"Cu(111)": {"cell": "1.48 nm², 108 atoms before the gas, 3×3 k-points and 510 eV", "whole_molecule": {"held_by": "3 bonds between its Hf and the face's Cu and 2 bonds between its N and the face's Cu", "shortest_distances_Å": {"its Hf to the face's Cu": 3.02, "its N to the face's Cu": 2.22}, "its_most_stretched_bond": "Hf–N, by 4%", "bader_charge_of_the_bound_molecule_e": 0.11, "binding_energy_eV": {"r²SCAN+rVV10": -1.93, "rev-vdW-DF2": -1.32, "optB88-vdW": -1.54, "spread": "0.61 eV (32%)"}, "vibrations": "calculated", "desorption": {"log10_prefactor_per_second_at_250_C": 21.7, "log10_rate_constant_per_second": {"r²SCAN+rVV10": [-0.3, 3.9, 6.7], "rev-vdW-DF2": [6.9, 9.7, 11.6], "optB88-vdW": [4.3, 7.7, 9.9], "spread": [7.2, 5.8, 4.9]}}}, "fastest_reaction_by_r²SCAN+rVV10_at_250_C": {"equation": "Hf(NEtMe)₄ → C₁₂H₃₁HfN₄* + H*, by C–H scission", "doubts": ["Some of these results are doubtful; see the notes after them."], "sort": "scission of one of its C–H bonds", "lengths_at_its_top_Å": {"C–H, parting": 1.64}, "bader_charge_of_the_gas's_atoms_at_its_end_e": 0.3, "barrier_eV": {"r²SCAN+rVV10": 0.6, "rev-vdW-DF2": 0.56, "optB88-vdW": 0.61, "spread": "0.05 eV (8%)"}, "reaction_energy_eV": {"r²SCAN+rVV10": -1.64, "rev-vdW-DF2": -1.05, "optB88-vdW": -1.23, "spread": "0.59 eV (36%)"}, "vibrations": "calculated and estimated", "log10_prefactor_per_second_at_250_C": 13.6, "notes_on_the_results": {"doubts": ["By r²SCAN+rVV10 at 250 °C its H could return within a second, so its rate holds only if that H is carried off."]}}, "log10_rate_of_the_fastest_reaction_per_site_per_second": {"r²SCAN+rVV10": [4.1, 4.1, 4.0], "rev-vdW-DF2": [4.1, 3.6, 2.6], "optB88-vdW": [4.1, 4.0, 3.7], "spread": [0.0, 0.5, 1.4]}, "other_reactions": [{"equation": "Hf(NEtMe)₄ → Hf(NEtMe)₃* + NEtMe*", "doubts": ["Some of these results are doubtful; see the notes after them."], "r²SCAN+rVV10": {"reaction_energy_eV": -2.09}, "notes_on_the_results": {"doubts": ["At 250 °C its product mostly falls back.", "Its reaction energy is that of a lower form of the product, to which no way was calculated."]}}]}, "bare HfO₂": {"cell": "1.19 nm², 93 atoms before the gas, 1×1 k-points and 540 eV", "doubts": ["Some of these results are doubtful; see the notes after them."], "whole_molecule": {"held_by": "1 bond between its N and the face's Hf and 2 bonds between its Hf and the face's O", "shortest_distances_Å": {"its N to the face's Hf": 2.17, "its Hf to the face's O": 2.19}, "its_most_stretched_bond": "Hf–N, by 22%", "bader_charge_of_the_bound_molecule_e": 0.12, "binding_energy_eV": {"r²SCAN+rVV10": -3.7, "rev-vdW-DF2": -3.05, "optB88-vdW": -3.57, "HSE06-D3(BJ)": -3.93, "ωB97M-V": -3.98, "spread": "0.93 eV (25%)"}, "vibrations": "calculated", "desorption": {"log10_prefactor_per_second_at_250_C": 22.3, "log10_rate_constant_per_second": {"r²SCAN+rVV10": [-20.5, -12.3, -6.8], "rev-vdW-DF2": [-12.9, -6.1, -1.6], "optB88-vdW": [-19.1, -11.1, -5.8], "HSE06-D3(BJ)": [-23.3, -14.6, -8.7], "ωB97M-V": [-24.0, -15.1, -9.1], "spread": [11.1, 9.0, 7.5]}}}, "fastest_reaction_by_r²SCAN+rVV10_at_250_C": {"equation": "Hf(NEtMe)₄ → Hf(NEtMe)₃* + NEtMe*", "doubts": ["Some of these results are doubtful; see the notes after them."], "sort": "scission of its Hf–NEtMe bond", "lengths_at_its_top_Å": {"Hf–N, parting": 2.92, "Hf–O, forming": 2.03, "N–Hf, forming": 2.2}, "bader_charge_of_the_gas's_atoms_at_its_end_e": 0.1, "barrier_eV": {"r²SCAN+rVV10": 0.35, "rev-vdW-DF2": 0.32, "optB88-vdW": 0.35, "HSE06-D3(BJ)": 0.37, "ωB97M-V": 0.35, "spread": "0.05 eV (14%)"}, "reaction_energy_eV": {"r²SCAN+rVV10": -4.46, "rev-vdW-DF2": -3.83, "optB88-vdW": -4.36, "HSE06-D3(BJ)": -4.76, "ωB97M-V": -4.85, "spread": "1.02 eV (23%)"}, "vibrations": "calculated", "log10_prefactor_per_second_at_250_C": 12.1, "notes_on_the_results": {"doubts": ["On its path the molecule comes near its periodic image, so the values include that contact.", "Its reaction energy is that of a lower form of the product, to which no way was calculated."]}}, "log10_rate_of_the_fastest_reaction_per_site_per_second": {"r²SCAN+rVV10": [4.1, 4.1, 4.0], "rev-vdW-DF2": [4.1, 4.1, 4.0], "optB88-vdW": [4.1, 4.1, 4.0], "HSE06-D3(BJ)": [4.1, 4.1, 4.0], "ωB97M-V": [4.1, 4.1, 4.0], "spread": [0.0, 0.0, 0.0]}, "notes_on_the_results": {"doubts": ["The bound molecule comes within 2.3 Å of its periodic image, so its energy includes that contact.", "The bound molecule has a bond far longer than in the gas (Hf–N, by 22%), so it's only loosely called whole."]}}}, "comparison": {"about": "These are calculated steps on ideal slabs, and no forecast of whether or where a film grows, even where the methods agree. A rule that we built on such steps called 22 of 50 published cases of selective deposition rightly (44%), where always saying “no selectivity” gets 25. What follows comes from the same states as the rates above. The precursor's uptake is how often an empty site gains it for at least a second. Where the bound molecule stays that long, every collision is assumed to count, less any that a calculated saddle before that state turns back. Otherwise it's the collisions times the chance of its likeliest reaction that leaves its central atom there. It has a range where a product can fall back or carry that atom off, or where the whole molecule, if it ignored its neighbours, would fill most sites but leaves within a second, as the further step that uses that state up takes a second or no time. Where r²SCAN+rVV10 has a by-product leave within that second, its calculated exit is the further step, and gives no range.", "log10_of_the_precursor's_uptake_on_Cu(111)_over_that_on_bare HfO₂": {"r²SCAN+rVV10": [0.0, 0.0, 0.0], "rev-vdW-DF2": [0.0, -0.4, -1.5], "optB88-vdW": [0.0, 0.0, -0.3], "spread": [0.0, 0.4, 1.5]}, "at_250_C": "By r²SCAN+rVV10, on Cu(111) the precursor is taken up by reacting (Hf(NEtMe)₄ → C₁₂H₃₁HfN₄* + H*, by C–H scission), at about 10^4 s⁻¹. On Cu(111) that holds only if the H that it loses doesn't return. On bare HfO₂ the precursor binds by 3.7 eV and stays, and is assumed to be taken up at every collision, which is an upper limit, as any barrier on its way in is left out. On bare HfO₂ its bound state already has a bond far longer than in the gas, and so is partly reacted. Its calculated uptake is within tenfold on the two by all 3 methods. It's over 1 s⁻¹ on both by all 3 methods."}, "run_times": {"about": "Measured hours of all the calculations that this pair draws on, most of which other records share. A card is a GPU.", "programs": ["dft", "dft", "PET-MAD-S 1.6.0", "simple-dftd3 1.7"], "r²SCAN+rVV10": {"core_hours": 1241.64}, "rev-vdW-DF2": {"core_hours": 54.63}, "optB88-vdW": {"core_hours": 50.08}, "HSE06-D3(BJ)": {"core_hours": 17.16}, "ωB97M-V": {"core_hours": 63.88, "card_hours": 0.01}, "searches, and other runs": {"core_hours": 161.67, "card_hours": 0.07}}}